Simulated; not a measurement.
{"material": "amorphous Si₂₁Ge₁₇Te₆₂", "family": "selector and phase-change alloys", "design": {"base": "Te", "second": "Ge", "second_percent": 17, "third": "Si", "third_percent": 21, "fourth": null, "fourth_percent": 0}, "nominal_atomic_percent": {"Ge": 17.0, "Si": 21.0, "Te": 62.0}, "method": "A learned potential (a NEP) cooled 6 melts of about 100 atoms (starting temperature 1200 K) at 0.7 K/ps, under 0.3 GPa, and another, PET-MAD, annealed them. r²SCAN+rVV10 then relaxed each glass's atoms and volume at 0 K. The melts were cooled under a load, which was chosen to bring six trial glasses near their measured densities. So fast a quench leaves more disorder than a real glass has, and the composition may really crystallise or unmix. VASP then calculated the cells in r²SCAN+rVV10 at one k-point, without spin. A cell counts as relaxed if no force is over 0.15 eV/Å. A learned potential proposes how the ions follow a strain or a field, and directions in which it slides are pinned. That can leave one cell's modulus a fifth too high. The moduli are Voigt's averages, an upper bound. Neighbours are counted within 0.4 Å of the sum of their covalent radii but not across four-membered rings, and their means are over the atoms. The mean bond length averages each kind of bond's median. The formation energy is from the elements' crystals and molecules, whose runs had their own cutoff and k-meshes, with no correction. The electrons' responses are plain r²SCAN's. The spectrum is of independent electrons on a finer mesh, with the empty bands raised by HSE06's shift. Tauc's line is fitted where α is 100,000 to 400,000 per cm. The index is at 1550 nm, from that spectrum alone. The index leaves out the defects' absorption, below the Tauc gap or under 0.25 eV in r²SCAN. From that cut up to the foot of the range of Tauc's fit, or to 0.2 eV above the cut if that is higher, ε₂ is capped by a curve of Tauc's form, (1 − cut/E)², which is scaled to meet the spectrum there, so that ε₂ falls to zero with no step. That shape is a choice. The index's standard error holds the cut and the cap still. A nearly gapless cell's index can be a fifth from the others'.", "check_against_measurements": {"summary": "Against measurements on chalcogenide films and glasses, this method's mean error, and its root-mean-square error in a change, were: density 3% low and 4% (32 cases, and 1 with no value); Young's modulus 14% low and 20% (32 cases); index 7% high and 11% (18 cases); dielectric constant κ 4% high and 24% (8 cases, and 2 with no value); Tauc gap 22% low and 29% (27 cases). Over amorphous materials of all sorts, they were 1% high and 2% for 50 bond lengths, and 1% high and 13% for 53 coordination numbers. Between like materials the Tauc gap did no better than predicting no change. There were too few cases to judge dielectric constant κ. No formation energy or thermal conductivity was compared. The check didn't have the cap on the spectrum, so the errors with that are untested.", "properties": {"density": {"bar": "met", "least_change_taken_as_resolved": "10%"}, "Young's modulus": {"bar": "missed, with an error in a change of 20%, against a bar of 13% and 44% for predicting no change", "least_change_taken_as_resolved": "22%"}, "refractive index": {"bar": "missed, with an error in a change of 11%, against a bar of 3.5% and 22% for predicting no change", "least_change_taken_as_resolved": "13%"}, "mean bond length": {"bar": "missed, with an error in a change of 2.7% among films, against a bar of 2% and 22% for predicting no change", "least_change_taken_as_resolved": "4%"}, "mean coordination number": {"bar": "missed, with an error in a change of 13% (15% among films), against a bar of 10% and 69% for predicting no change", "least_change_taken_as_resolved": "17%"}}, "failed": {"Tauc gap, between like materials": "an error in a change of 29%, against a bar of 9% and 24% for predicting no change"}}, "density_g_per_cm3": {"mean": 4.785, "standard_error": 0.007, "cells": 6}, "youngs_modulus_gpa": null, "refractive_index": {"mean": 3.488, "standard_error": 0.057, "cells": 4}, "static_dielectric_constant": {"mean": 17.326, "standard_error": 0.733, "cells": 3}, "tauc_gap_ev": {"mean": 0.791, "standard_error": 0.155, "cells": 4}, "mean_coordination": {"mean": 2.757, "standard_error": 0.014, "cells": 6}, "mean_bond_length_angstrom": {"mean": 2.591, "standard_error": 0.007, "cells": 6}, "formation_energy_ev_per_atom": {"mean": 0.036, "standard_error": 0.003, "cells": 6}, "reuss_lower_bound_on_youngs_modulus_gpa": null, "neighbours": {"Ge": {"Ge": {"number": 0.333, "median_distance_angstrom": 2.51}, "Si": {"number": 0.167, "median_distance_angstrom": 2.427}, "Te": {"number": 2.98, "median_distance_angstrom": 2.687}}, "Si": {"Ge": {"number": 0.135, "median_distance_angstrom": 2.427}, "Si": {"number": 0.508, "median_distance_angstrom": 2.349}, "Te": {"number": 3.357, "median_distance_angstrom": 2.532}}, "Te": {"Ge": {"number": 0.817, "median_distance_angstrom": 2.687}, "Si": {"number": 1.137, "median_distance_angstrom": 2.532}, "Te": {"number": 0.183, "median_distance_angstrom": 2.813}}}, "spectrum": {"note": "Near and below the gap it includes the defect states that so fast a quench leaves. There one cell's transition can dominate, and so coarse a mesh can exaggerate it.", "photon_energy_ev": [0.3, 0.8, 1.3, 1.8, 2.3, 2.8, 3.3, 3.8], "epsilon_2": [0.0, 2.041, 4.333, 6.102, 8.342, 9.784, 10.765, 10.828]}, "each_cells_hse06_gap_between_levels_at_gamma_ev": null, "hse06_shift_of_the_spectrum_ev": 0.338, "each_cells_refractive_index": [3.425, 3.361, 3.543, 3.616], "notes_on_the_results": {"why_null": "Values of each_cells_hse06_gap_between_levels_at_gamma_ev, youngs_modulus_gpa and reuss_lower_bound_on_youngs_modulus_gpa that aren't known to be sound are left out.", "remarks": ["Cell 2 gave no response to a field. Its gap in r²SCAN is under 0.25 eV, which is too narrow for a finite field.", "HSE06's highest filled and lowest empty levels at Γ may be a defect's.", "HSE06's shift is how much further apart it puts the six levels on each side of the gap, on average, than r²SCAN does.", "Tauc's line is fitted to the cells' mean r²SCAN spectrum of independent electrons, raised by HSE06's shift, where α is 100,000 to 400,000 cm⁻¹.", "The cells that have a spectrum have a mean density of 4.790 g/cm³.", "These cells' mean spectrum absorbs at the index's wavelength (α is about 20,000 cm⁻¹, before any cap), so that figure is the real part.", "The index depends on the place and the shape of its cut. With a linear ramp from 0.2 eV below the cut to 0.2 eV above it, in place of the cap, it would be 3.667."]}, "run_times": ["melt and quench on a learned NEP in LAMMPS, and an anneal on PET-MAD-S 1.6, 6 runs (100 atoms): 758 to 940 s each on 4 vCPUs (AMD EPYC, Intel Xeon).", "r²SCAN+rVV10 relaxation in VASP, 6 runs (100 atoms): 511 to 1,342 s each on 16 vCPUs (AMD EPYC).", "r²SCAN response to a field in VASP, 3 runs (100 atoms): 2,195 to 3,136 s each on 16 vCPUs (AMD EPYC, Intel Xeon).", "r²SCAN+rVV10 force constants in VASP, 3 runs (100 atoms): 512 to 874 s each on 16 vCPUs (AMD EPYC).", "r²SCAN+rVV10 elastic constants in VASP, 6 runs (100 atoms): 797 to 2,525 s each on 16 vCPUs (AMD EPYC, Intel Xeon).", "HSE06 levels in VASP, 4 runs (100 atoms): 249 to 290 s each on 16 vCPUs (AMD EPYC).", "r²SCAN optical spectrum in VASP, 4 runs (100 atoms): 658 to 926 s each on 16 vCPUs (AMD EPYC).", "r²SCAN response to a field in VASP, with no result: 88 s on 16 vCPUs (AMD EPYC)."]}